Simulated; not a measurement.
{"formula": "HgCr2O4", "space_group": "Fd-3m", "property": "refractive index and optical absorption", "method": {"name": "r²SCAN+U by independent particles, moved to HSE06's gap, without excitons, local fields, phonons or spin–orbit coupling", "program": "dft", "known_error": "We have no test on magnets, and in our tests on 54 other crystals with direct gaps over 1.2 eV, it missed the refractive index measured below the gap by 3% on average."}, "notes": ["In a magnet one shift for all transitions is crude, and those within an ion's own shell, which colour many such crystals, are missing.", "The onsets share the error of HSE06's gap. In our tests on 44 magnetic insulators of 3d metals, HSE06 missed the measured gap, mostly an edge of absorption, by 0.7 eV on average, and was usually too wide.", "The remaining notes are on the crystal's structure and ground state.", "In our tests on oxides, the gap in r²SCAN with a U missed measured ones by 0.5 eV on average, and was about as often too wide as too narrow.", "r²SCAN+U can choose the wrong magnetic order, or give one to a crystal that really has none."], "structure": {"origin_choice": 2, "cell": {"a": 8.698}, "sites": [["Hg", "8a", 0.125, 0.125, 0.125], ["Cr", "16d", 0.5, 0.5, 0.5], ["O", "32e", 0.2708, 0.2708, 0.2708]], "relaxed_in": "r²SCAN+U (U = 1 eV on Cr)", "starting_structure": "a measured one from the Crystallography Open Database"}, "values": {"refractive_index_at_long_wavelengths": 2.27, "electronic_permittivity": 5.17, "refractive_index_at_589_nm": 2.39, "abbe_number": null, "onset_of_direct_absorption_at_1_per_μm_eV": 3.11, "onset_above_band_gap_eV": 0.69, "onset_of_direct_absorption_at_10_per_μm_eV": 3.39, "direct_absorption_at_589_nm_per_μm": 0, "efficiency_of_an_ideal_solar_cell_0.5_μm_thick_by_direct_absorption_percent": 2.5}, "ground_state": {"method": "r²SCAN+U", "program": "dft", "energy_above_hull_meV_per_atom": 9, "magnetic_order": "ferromagnetic"}, "notes_on_the_results": {"notes": ["Every transition is moved up by 1.04 eV, which makes the least direct gap 3.09 eV, as in HSE06. The band gap in HSE06 is 2.42 eV, and without a phonon or the flip of a spin nothing is absorbed between the two.", "The transition across r²SCAN+U's least direct gap, at Γ, is allowed: its Kane energy 2|p|²/m is 4.83 eV, as a mean over polarisations. That is summed over the 3 transitions within about 0.03 eV of the lowest.", "Up to 10 eV, the mean ε₂, smoothed, has 6 peaks, of which the lowest in energy and the most prominent are 4.1 at 3.7 eV, 5.6 at 5.7 eV, 6.3 at 6.9 eV and 6.0 at 8.9 eV.", "The index rises by 0.1094 from 656 to 486 nm, for an Abbe number of 12.7, which doesn't count, since with the flip of a spin the crystal could absorb some of that light across its band gap.", "Sunlight (AM1.5G) offers 7.2 mA/cm² above the band gap of 2.42 eV, of which a film 500 nm thick on a mirror, with no reflection at its front, absorbs 1.3 by direct transitions. With only the radiative loss of a perfect absorber with that gap, a film's efficiency would be 2.5%.", "The remaining notes are on the crystal's structure and ground state.", "The gap depends on the magnetic order: on the k-points of the final runs in r²SCAN+U, an order with opposed spins at +3.3 meV per Cr has a gap about 0.3 eV wider than the given order's."]}, "run_times": {"this_property": ["HSE06 single point with band energies (14 atoms, 4×4×4 k-mesh, bands at 2 k-points, spin-polarised): 51 s on 16 vCPUs (AMD EPYC).", "r²SCAN+U single point with independent-particle optics, 2 runs (14 atoms, 6×6×6 k-mesh, spin-polarised): 29 s (1 k-point for the optics, 40 empty bands) and 3.6 min (58 empty bands) on 4 vCPUs (AMD EPYC).", "Together these used 30 vCPU-minutes."]}}